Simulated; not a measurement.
{"material": "Si₀.₄₃₇₅Ge₀.₅₆₂₅/Si on Si₀.₂₅Ge₀.₇₅(001)", "family": "junctions of silicon, germanium and tin", "design": {"substrate": "Si0.25Ge0.75", "face": "001", "first": "Si0.4375Ge0.5625", "second": "Si"}, "junction": "Si₀.₄₃₇₅Ge₀.₅₆₂₅/Si on Si₀.₂₅Ge₀.₇₅(001)", "substrate": "Si0.25Ge0.75", "face": "001", "method": "VASP. Each layer is strained to the substrate's lattice and relaxed in r²SCAN+rVV10. Its band edges are HSE06's, plus the shift that spin–orbit coupling gives the valence edge in r²SCAN. A superlattice of the two, relaxed in r²SCAN, lines them up. An alloy's conduction edge is the centre of its lowest unfolded valley. Its valence edge comes from the centre of its cell's three top levels, split again by the standard three-band formula, with its parents' calculated splitting under this strain and the cell's own strength of spin–orbit coupling.", "check_against_measurements": {"summary": "Against 19 measured junctions on (001), the barrier for holes missed by 0.10 eV on average, which passed narrowly. Most were measured by only one laboratory each, 17 have pure silicon as one side, and only three differ in tin, by up to 10%. The four barriers for electrons all join silicon to alloys with at most 35% germanium, so those in germanium-rich or tin alloys are unchecked, as are junctions of germanium with its tin alloys, the (110) face and the gaps.", "properties": {"barrier for holes": {"bar": "met", "least_change_taken_as_resolved": "0.2 eV"}, "barrier for electrons": {"bar": "missed, with only four measured junctions against the six needed, though those were 0.05 eV off on average", "least_change_taken_as_resolved": "0.2 eV"}}}, "limits": "The atoms are at rest and the interfaces abrupt. Each layer is taken as coherent and uniform, whether or not it could be grown so. This method's gaps are mostly too small, by up to about 0.3 eV in cubic III–V compounds, 0.5 in cubic II–VI ones and 0.9 in ZnO, so it can close a narrow gap that is really open. Against the centre of the top levels in cells of 256 atoms, in r²SCAN without spin–orbit coupling, an alloy's valence edge was mostly within 0.04 eV, but up to 0.12 too low in alloys of very unlike anions, whose highest, partly localised level lay up to 0.18 above it. The small cell also mixes the valleys, so the conduction edge can lie 0.3 eV above the cell's lowest level, and is then uncertain by about 0.1.", "definition": "A barrier is the step in energy that a carrier meets in passing from the first layer into the second, as the mean of the superlattice's two interfaces. For electrons it is the second layer's conduction edge less the first's, and for holes the first layer's valence edge less the second's.", "barriers_eV": {"HSE06": {"electrons": -0.501, "holes": 0.236}, "HSE06 with spin–orbit coupling": {"electrons": -0.501, "holes": 0.274}}, "alignment_as_calculated": "of type II, with electrons in the second layer and holes in the first, whose edges lie 0.35 eV apart", "first_layer": {"material": "Si0.4375Ge0.5625", "cell": "one special quasirandom structure of 32 atoms", "unstrained_a_by_Vegards_law_A": 5.555, "mean_strain_in_plane_percent": 0.74, "strain_along_growth_axis_percent": -0.79, "mean_tensile_stress_in_plane_GPa": 1.4, "mean_bond_lengths_A": {"Ge–Ge": 2.447, "Si–Ge": 2.406, "Si–Si": 2.367}, "band_gap_eV": {"HSE06": 0.894, "HSE06 with spin–orbit coupling": 0.855}, "HSE06_valleys_above_conduction_edge_eV": {"Δ": [0.17, 0.16, 0.0], "X": [0.29, 0.29, 0.13], "L": [0.39, 0.41, 0.41, 0.39], "Γ": [1.25]}, "splitting_of_top_two_valence_bands_from_its_parents_under_this_strain_eV": 0.073, "small_cells_own_highest_level_above_the_valence_edge_eV": -0.004, "structure_before_relaxing": {"cell_A": [[7.914, 0.0, 0.0], [0.0, 7.914, 0.0], [0.0, 0.0, 11.033]], "symbols": ["Si", "Ge", "Ge", "Si", "Si", "Si", "Ge", "Si", "Ge", "Ge", "Si", "Si", "Ge", "Ge", "Si", "Ge", "Ge", "Si", "Ge", "Si", "Ge", "Si", "Ge", "Ge", "Ge", "Ge", "Si", "Ge", "Ge", "Si", "Si", "Ge"], "positions_A": [[0.0, 0.0, 0.69], [1.978, 0.0, 2.069], [1.978, 1.978, 3.448], [0.0, 1.978, 4.827], [0.0, 0.0, 6.206], [1.978, 0.0, 7.586], [1.978, 1.978, 8.965], [0.0, 1.978, 10.344], [0.0, 3.957, 0.69], [1.978, 3.957, 2.069], [1.978, 5.935, 3.448], [0.0, 5.935, 4.827], [0.0, 3.957, 6.206], [1.978, 3.957, 7.586], [1.978, 5.935, 8.965], [0.0, 5.935, 10.344], [3.957, 0.0, 0.69], [5.935, 0.0, 2.069], [5.935, 1.978, 3.448], [3.957, 1.978, 4.827], [3.957, 0.0, 6.206], [5.935, 0.0, 7.586], [5.935, 1.978, 8.965], [3.957, 1.978, 10.344], [3.957, 3.957, 0.69], [5.935, 3.957, 2.069], [5.935, 5.935, 3.448], [3.957, 5.935, 4.827], [3.957, 3.957, 6.206], [5.935, 3.957, 7.586], [5.935, 5.935, 8.965], [3.957, 5.935, 10.344]]}, "structure_after_relaxing": {"cell_A": [[7.914, 0.0, 0.0], [0.0, 7.914, 0.0], [0.0, 0.0, 11.022]], "symbols": ["Si", "Ge", "Ge", "Si", "Si", "Si", "Ge", "Si", "Ge", "Ge", "Si", "Si", "Ge", "Ge", "Si", "Ge", "Ge", "Si", "Ge", "Si", "Ge", "Si", "Ge", "Ge", "Ge", "Ge", "Si", "Ge", "Ge", "Si", "Si", "Ge"], "positions_A": [[-0.029, 0.013, 0.689], [1.944, -0.023, 2.072], [1.971, 1.969, 3.502], [-0.008, 1.947, 4.866], [-0.001, -0.014, 6.2], [1.946, -0.022, 7.561], [1.94, 1.939, 8.959], [-0.009, 1.945, 10.356], [-0.0, 3.941, 0.661], [1.965, 3.98, 2.101], [1.942, 5.945, 3.469], [-0.007, 5.969, 4.811], [-0.031, 3.972, 6.171], [1.965, 3.979, 7.589], [1.968, 5.973, 8.928], [-0.009, 5.97, 10.3], [3.988, -0.017, 0.717], [5.97, -0.022, 2.071], [5.944, 1.94, 3.472], [3.966, 1.965, 4.841], [3.957, 0.015, 6.229], [5.967, -0.023, 7.56], [5.975, 1.97, 8.929], [3.966, 1.966, 10.329], [3.957, 3.975, 0.688], [5.949, 3.98, 2.099], [5.974, 5.973, 3.442], [3.965, 5.949, 4.783], [3.987, 3.942, 6.2], [5.949, 3.978, 7.586], [5.945, 5.943, 8.9], [3.964, 5.95, 10.268]]}}, "second_layer": {"material": "Si", "cell": "four atoms", "unstrained_a_by_Vegards_law_A": 5.432, "mean_strain_in_plane_percent": 3.02, "strain_along_growth_axis_percent": -2.31, "mean_tensile_stress_in_plane_GPa": 5.1, "mean_bond_lengths_A": {"Si–Si": 2.382}, "band_gap_eV": {"HSE06": 0.628, "HSE06 with spin–orbit coupling": 0.627}, "HSE06_valleys_above_conduction_edge_eV": {"Δ": [0.49, 0.49, -0.0], "X": [0.63, 0.63, 0.2], "L": [1.12, 1.12, 1.12, 1.12], "Γ": [2.3]}, "r2SCAN_splitting_of_top_two_valence_bands_eV": 0.356, "structure_before_relaxing": {"cell_A": [[3.957, 0.0, 0.0], [0.0, 3.957, 0.0], [0.0, 0.0, 5.282]], "symbols": ["Si", "Si", "Si", "Si"], "positions_A": [[0.0, 0.0, 0.66], [1.978, 0.0, 1.981], [1.978, 1.978, 3.301], [0.0, 1.978, 4.622]]}, "structure_after_relaxing": {"cell_A": [[3.957, 0.0, 0.0], [0.0, 3.957, 0.0], [0.0, 0.0, 5.306]], "symbols": ["Si", "Si", "Si", "Si"], "positions_A": [[-0.0, 0.0, 0.663], [1.978, -0.0, 1.99], [1.978, 1.978, 3.316], [0.0, 1.978, 4.643]]}}, "superlattice_before_relaxing": {"cell_A": [[7.914, 0.0, 0.0], [0.0, 7.914, 0.0], [0.0, 0.0, 32.452]], "symbols": ["Si", "Ge", "Ge", "Si", "Si", "Si", "Ge", "Si", "Ge", "Ge", "Si", "Si", "Ge", "Ge", "Si", "Ge", "Ge", "Si", "Ge", "Si", "Ge", "Si", "Ge", "Ge", "Ge", "Ge", "Si", "Ge", "Ge", "Si", "Si", "Ge", "Si", "Ge", "Ge", "Si", "Ge", "Ge", "Si", "Si", "Ge", "Si", "Ge", "Si", "Ge", "Ge", "Si", "Ge", "Si", "Si", "Si", "Si", "Si", "Si", "Si", "Si", "Si", "Si", "Si", "Si", "Si", "Si", "Si", "Si", "Si", "Si", "Si", "Si", "Si", "Si", "Si", "Si", "Si", "Si", "Si", "Si", "Si", "Si", "Si", "Si", "Si", "Si", "Si", "Si", "Si", "Si", "Si", "Si", "Si", "Si", "Si", "Si", "Si", "Si", "Si", "Si"], "positions_A": [[7.885, 0.013, 0.689], [1.944, 7.891, 2.072], [1.971, 1.969, 3.502], [7.906, 1.947, 4.866], [7.913, 7.9, 6.2], [1.946, 7.892, 7.561], [1.94, 1.939, 8.959], [7.905, 1.945, 10.356], [7.914, 3.941, 0.661], [1.965, 3.98, 2.101], [1.942, 5.945, 3.469], [7.907, 5.969, 4.811], [7.883, 3.972, 6.171], [1.965, 3.979, 7.589], [1.968, 5.973, 8.928], [7.905, 5.97, 10.3], [3.988, 7.897, 0.717], [5.97, 7.892, 2.071], [5.944, 1.94, 3.472], [3.966, 1.965, 4.841], [3.957, 0.015, 6.229], [5.967, 7.891, 7.56], [5.975, 1.97, 8.929], [3.966, 1.966, 10.329], [3.957, 3.975, 0.688], [5.949, 3.98, 2.099], [5.974, 5.973, 3.442], [3.965, 5.949, 4.783], [3.987, 3.942, 6.2], [5.949, 3.978, 7.586], [5.945, 5.943, 8.9], [3.964, 5.95, 10.268], [7.885, 0.013, 11.711], [1.944, 7.891, 13.094], [1.971, 1.969, 14.524], [7.906, 1.947, 15.888], [7.914, 3.941, 11.683], [1.965, 3.98, 13.123], [1.942, 5.945, 14.491], [7.907, 5.969, 15.833], [3.988, 7.897, 11.739], [5.97, 7.892, 13.093], [5.944, 1.94, 14.494], [3.966, 1.965, 15.863], [3.957, 3.975, 11.71], [5.949, 3.98, 13.121], [5.974, 5.973, 14.464], [3.965, 5.949, 15.805], [0.0, 0.0, 17.196], [1.978, 0.0, 18.523], [1.978, 1.978, 19.849], [0.0, 1.978, 21.176], [0.0, 0.0, 22.502], [1.978, 0.0, 23.829], [1.978, 1.978, 25.156], [0.0, 1.978, 26.482], [0.0, 0.0, 27.809], [1.978, 0.0, 29.135], [1.978, 1.978, 30.462], [0.0, 1.978, 31.788], [0.0, 3.957, 17.196], [1.978, 3.957, 18.523], [1.978, 5.935, 19.849], [0.0, 5.935, 21.176], [0.0, 3.957, 22.502], [1.978, 3.957, 23.829], [1.978, 5.935, 25.156], [0.0, 5.935, 26.482], [0.0, 3.957, 27.809], [1.978, 3.957, 29.135], [1.978, 5.935, 30.462], [0.0, 5.935, 31.788], [3.957, 0.0, 17.196], [5.935, 0.0, 18.523], [5.935, 1.978, 19.849], [3.957, 1.978, 21.176], [3.957, 0.0, 22.502], [5.935, 0.0, 23.829], [5.935, 1.978, 25.156], [3.957, 1.978, 26.482], [3.957, 0.0, 27.809], [5.935, 0.0, 29.135], [5.935, 1.978, 30.462], [3.957, 1.978, 31.788], [3.957, 3.957, 17.196], [5.935, 3.957, 18.523], [5.935, 5.935, 19.849], [3.957, 5.935, 21.176], [3.957, 3.957, 22.502], [5.935, 3.957, 23.829], [5.935, 5.935, 25.156], [3.957, 5.935, 26.482], [3.957, 3.957, 27.809], [5.935, 3.957, 29.135], [5.935, 5.935, 30.462], [3.957, 5.935, 31.788]]}, "superlattice_after_relaxing": {"cell_A": [[7.914, 0.0, 0.0], [0.0, 7.914, 0.0], [0.0, 0.0, 32.452]], "symbols": ["Si", "Ge", "Ge", "Si", "Si", "Si", "Ge", "Si", "Ge", "Ge", "Si", "Si", "Ge", "Ge", "Si", "Ge", "Ge", "Si", "Ge", "Si", "Ge", "Si", "Ge", "Ge", "Ge", "Ge", "Si", "Ge", "Ge", "Si", "Si", "Ge", "Si", "Ge", "Ge", "Si", "Ge", "Ge", "Si", "Si", "Ge", "Si", "Ge", "Si", "Ge", "Ge", "Si", "Ge", "Si", "Si", "Si", "Si", "Si", "Si", "Si", "Si", "Si", "Si", "Si", "Si", "Si", "Si", "Si", "Si", "Si", "Si", "Si", "Si", "Si", "Si", "Si", "Si", "Si", "Si", "Si", "Si", "Si", "Si", "Si", "Si", "Si", "Si", "Si", "Si", "Si", "Si", "Si", "Si", "Si", "Si", "Si", "Si", "Si", "Si", "Si", "Si"], "positions_A": [[7.89, -0.003, 0.685], [1.948, 7.892, 2.072], [1.97, 1.967, 3.505], [7.906, 1.945, 4.869], [7.913, 7.899, 6.201], [1.944, 7.891, 7.563], [1.939, 1.937, 8.964], [7.904, 1.943, 10.363], [7.913, 3.957, 0.665], [1.967, 3.977, 2.105], [1.946, 5.945, 3.47], [7.907, 5.971, 4.807], [7.882, 3.973, 6.171], [1.965, 3.979, 7.591], [1.969, 5.974, 8.931], [7.905, 5.97, 10.304], [3.982, 7.905, 0.692], [5.965, 7.893, 2.061], [5.945, 1.936, 3.473], [3.966, 1.964, 4.843], [3.957, 0.016, 6.232], [5.969, 7.891, 7.561], [5.976, 1.968, 8.932], [3.967, 1.964, 10.336], [3.957, 3.964, 0.685], [5.947, 3.978, 2.104], [5.97, 5.976, 3.439], [3.966, 5.951, 4.787], [3.989, 3.941, 6.202], [5.949, 3.978, 7.588], [5.946, 5.943, 8.902], [3.966, 5.953, 10.271], [7.882, 0.012, 11.721], [1.942, 7.889, 13.104], [1.975, 1.973, 14.525], [7.91, 1.976, 15.89], [7.914, 3.942, 11.69], [1.97, 3.983, 13.125], [1.944, 5.942, 14.502], [7.911, 5.94, 15.851], [3.991, 7.895, 11.752], [5.972, 7.89, 13.115], [5.941, 1.95, 14.505], [3.962, 1.97, 15.882], [3.957, 3.977, 11.709], [5.944, 3.983, 13.124], [5.973, 5.965, 14.483], [3.962, 5.948, 15.831], [0.0, -0.005, 17.198], [1.976, -0.0, 18.528], [1.975, 1.982, 19.847], [0.001, 1.981, 21.178], [0.0, -0.0, 22.5], [1.979, -0.0, 23.826], [1.979, 1.979, 25.15], [0.0, 1.979, 26.474], [-0.0, 0.001, 27.799], [1.98, 0.001, 29.122], [1.977, 1.969, 30.462], [-0.004, 1.947, 31.783], [-0.005, 3.964, 17.189], [1.978, 3.959, 18.514], [1.98, 5.933, 19.848], [0.001, 5.934, 21.174], [-0.0, 3.958, 22.502], [1.979, 3.957, 23.825], [1.979, 5.935, 25.151], [0.0, 5.935, 26.477], [0.002, 3.955, 27.802], [1.974, 3.955, 29.139], [1.975, 5.944, 30.454], [-0.004, 5.964, 31.778], [3.957, 0.017, 17.215], [5.939, -0.0, 18.529], [5.939, 1.98, 19.85], [3.956, 1.98, 21.171], [3.956, 0.001, 22.498], [5.934, -0.0, 23.826], [5.935, 1.98, 25.151], [3.956, 1.981, 26.477], [3.956, 0.001, 27.796], [5.933, 0.001, 29.121], [5.936, 1.974, 30.454], [3.96, 1.975, 31.778], [3.963, 3.943, 17.195], [5.937, 3.959, 18.523], [5.934, 5.935, 19.852], [3.956, 5.935, 21.176], [3.957, 3.956, 22.5], [5.935, 3.957, 23.825], [5.934, 5.934, 25.152], [3.956, 5.932, 26.478], [3.954, 3.956, 27.81], [5.94, 3.955, 29.129], [5.938, 5.939, 30.446], [3.96, 5.938, 31.761]]}, "run_times": ["r²SCAN+rVV10 relaxation of a strained layer in VASP, 2 runs (4 to 32 atoms): 34 to 1,179 s each on 16 vCPUs (AMD EPYC).", "r²SCAN and HSE06 levels of a strained layer in VASP, 2 runs (4 to 32 atoms): 13 to 2,235 s each on 16 vCPUs (AMD EPYC).", "r²SCAN levels of a strained layer, without and with spin–orbit coupling, in VASP, 2 runs (4 to 32 atoms): 20 to 558 s each on 16 vCPUs (AMD EPYC, Intel Xeon).", "r²SCAN relaxation of the superlattice in VASP (96 atoms): 678 s on 60 vCPUs (AMD EPYC)."]}